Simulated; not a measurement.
{"formula": "Cs2Pb2Se3", "space_group": "C2/c", "property": "electric field gradients and quadrupole couplings", "method": {"name": "r²SCAN+rVV10", "program": "dft", "known_error": "In our tests on 74 crystals, 83 quadrupole couplings of various elements lay typically 10% from the measured ones, and within 25% four times in five, though small ones can be far off."}, "notes": ["The gradients are for atoms at rest. Vzz is the tensor's principal value of largest size. A coupling is the size of eQVzz/h, for the isotope's tabulated quadrupole moment Q (Stone, IAEA, INDC(NDS)-0833, 2021). A site's number counts its element's sites in the structure's order.", "Spin–orbit coupling is left out, which can move the gradients at and beside Pb. In our tests it moved some heavy elements' by next to nothing, and Bi's in Bi₂Se₃ by over half.", "We haven't compared a gradient at Pb with measurement, so the known error doesn't cover it.", "The remaining notes are on the crystal's structure and ground state.", "Without spin–orbit coupling, the gap in r²SCAN+rVV10 of a compound of Pb, Bi or Po can be far wider than the real one, as it is in PbTe and Bi₂Te₃.", "With spin–orbit coupling a gap in r²SCAN+rVV10 is usually too narrow, so it needn't be nearer the real one than the gap without."], "values": {"sites": {"Cs": {"Vzz_1e21_V_per_m2": 4.81, "asymmetry": 0.53, "Vzz_axis": "at 70° to its shortest bond (to Se)", "isotope": "133Cs", "quadrupole_coupling_size_MHz": 0.399, "highest_NQR_line_MHz": 0.083}, "Pb": {"Vzz_1e21_V_per_m2": -21.4, "asymmetry": 0.28}, "Se1": {"Vzz_1e21_V_per_m2": 18.9, "asymmetry": 0.07}, "Se2": {"Vzz_1e21_V_per_m2": 13.9, "asymmetry": 0.7}}}, "structure": {"cell": {"a": 13.616, "b": 9.773, "c": 7.951, "beta": 105.76}, "sites": [["Cs", "8f", 0.0946, 0.1967, 0.0418], ["Pb", "8f", 0.1723, 0.4242, 0.545], ["Se", "4e", 0, 0.483, 0.25], ["Se", "8f", 0.1735, 0.1513, 0.6449]], "relaxed_in": "r²SCAN+rVV10", "starting_structure": "a calculated one from the Open Quantum Materials Database"}, "ground_state": {"method": "r²SCAN+rVV10", "program": "dft", "energy_above_hull_meV_per_atom": 1, "magnetic_order": "none"}, "run_times": {"this_property": ["r²SCAN+rVV10 single point with electric field gradients (14 atoms, 80 k-points): 13 s on 16 vCPUs (Intel Xeon)."]}}